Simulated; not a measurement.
{"formula": "CaZn3F8", "space_group": "Cm", "property": "elastic stiffness", "method": {"name": "r²SCAN, from the stresses under strains of about 1% with the atoms relaxed, at 0 K", "program": "dft", "known_error": "In our tests of r²SCAN on semiconductors and insulators without moments, the bulk modulus was typically 6% from the measured one (167 crystals), and the shear modulus 4%, mostly too high (57)."}, "notes": ["The constants are the independent ones, in Voigt's notation, with x along a and y in the plane of a and b.", "The first three moduli are a polycrystal's, as Hill's means of Reuss's and Voigt's bounds, and they give the sound speeds and the Debye temperature. The hydrostatic bulk modulus is a single crystal's, in the limit of zero pressure. The minimum conductivity is Cahill's estimate of what vibrations alone would carry in the same solid fully disordered, at high temperature, and isn't the crystal's.", "An elastically stable crystal can still have unstable vibrations.", "The remaining notes are on the crystal's structure and ground state.", "The gap of a halide in r²SCAN is typically 25 to 35% too narrow, by our tests."], "structure": {"cell": {"a": 12.441, "b": 3.9, "c": 6.498, "beta": 95.26}, "sites": [["Ca", "2a", 0, 0, 0], ["Zn", "2a", 0.1715, 0, 0.5673], ["Zn", "2a", 0.282, 0, 0.1366], ["Zn", "2a", 0.4728, 0, 0.5203], ["F", "2a", 0.1365, 0, 0.2487], ["F", "2a", 0.1794, 0, 0.8729], ["F", "2a", 0.3141, 0, 0.462], ["F", "2a", 0.4589, 0, 0.2098], ["F", "2a", 0.4603, 0, 0.8263], ["F", "2a", 0.6403, 0, 0.5563], ["F", "2a", 0.819, 0, 0.0864], ["F", "2a", 0.9989, 0, 0.5697]], "relaxed_in": "r²SCAN", "starting_structure": "a calculated one from the Alexandria database"}, "values": {"bulk_modulus_GPa": 80.4, "shear_modulus_GPa": 28.0, "young_modulus_GPa": 75.2, "poisson_ratio": 0.34, "elastically_stable": true, "elastic_constants_GPa": {"C11": 111, "C12": 66.6, "C13": 48.3, "C22": 145, "C23": 53.2, "C33": 143, "C44": 22.8, "C55": 23.6, "C66": 22.8, "C15": 4.1, "C25": 10.3, "C35": 3.3, "C46": 1.1}, "density_g_per_cm3": 4.11, "hydrostatic_bulk_modulus_GPa": 79.1, "bulk_modulus_bounds_GPa": [79.1, 81.7], "shear_modulus_bounds_GPa": [26.7, 29.2], "universal_anisotropy_index": 0.51, "bulk_over_shear_modulus": 2.88, "young_moduli_along_x_y_z_GPa": [75.6, 98.1, 116], "linear_compressibilities_along_x_y_z_per_TPa": [5.52, 3.07, 4.06], "longitudinal_sound_speed_km_per_s": 5.35, "transverse_sound_speed_km_per_s": 2.61, "mean_sound_speed_km_per_s": 2.93, "debye_temperature_K": 370, "minimum_lattice_thermal_conductivity_W_per_m_K": 1.1}, "ground_state": {"method": "r²SCAN", "program": "dft", "energy_above_hull_meV_per_atom": 58, "magnetic_order": "none"}, "run_times": {"this_property": ["r²SCAN relaxation in a fixed cell for the elastic constants, 9 runs (12 atoms, 128 k-points): from 9 s (2 steps) to 21 s (4 steps) on 16 vCPUs (AMD EPYC), summing to 2.2 min."]}}